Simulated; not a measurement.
{"formula": "CdTe", "space_group": "F-43m", "property": "the elastic constants, and the bulk, shear and Young's moduli", "method": {"name": "small strains, starting from the crystal as relaxed in revPBE+D3", "program": "our DFT code", "run_in": "revPBE+D3", "as_run": ["Our DFT code strained the relaxed crystal, in revPBE+D3."], "in_general": "The cell is strained slightly along each independent direction, its atoms are relaxed, and the elastic constants are read from the stresses, in the ground state's own method and magnetic order. The moduli are Hill's means for a dense polycrystal at 0 K. They say how a perfect crystal gives at first, and nothing of when it yields or breaks. Our DFT code, VASP or ABINIT gives the forces and stresses, and our own scripts fit the constants to them. Outside our DFT code they also relax the atoms, and they correct VASP's stress for its cutoff."}, "notes": ["Our DFT code strained the relaxed crystal, in revPBE+D3."], "values": {"bulk_modulus_in_GPa": 41, "shear_modulus_in_GPa": 11, "Young's_modulus_in_GPa": 31}, "structure": {"cell": {"a": 6.488}, "sites": [["Cd", "4a", 0, 0, 0], ["Te", "4c", 0.25, 0.25, 0.25]], "relaxed_in": "revPBE+D3", "starting_structure": "a measured one from the Crystallography Open Database"}, "notes_on_the_results": {"notes": ["Elastic constants in GPa (atoms relaxed under strains of about 1%): C₁₁ = 49.3, C₁₂ = 36.5, C₄₄ = 16.7.", "A polycrystal, by Hill's mean: bulk modulus 40.8 GPa, shear modulus 11.4 GPa, Young's modulus 31.2 GPa, Poisson's ratio 0.37."]}, "run_times": {"this_calculation": ["Our DFT code, revPBE+D3 relaxation in a fixed cell for the elastic constants, 2 runs (2 atoms, 9×9×9 k-mesh, 3 steps): 12 s each on 4 vCPUs (Intel Xeon)."]}}